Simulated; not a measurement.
{"formula": "TlRu2O8", "space_group": "C2/m", "property": "orbital make-up of the electronic states", "method": {"name": "r²SCAN, with Löwdin's projections of the states", "program": "our DFT code", "known_error": "In our tests on 61 crystals, our DFT code and VASP agreed within 0.05 eV on a centre and 1 point on a share nine times in ten, but another choice of orbitals often changes a share by 10 to 60% of itself, and typically moves a centre by 0.1 eV, or by 0.3 for an early metal's d and 0.7 for a metal's p."}, "notes": ["Our DFT code projects the states on free atoms' orbitals, made orthogonal by Löwdin's method, and our own script averages over energy, so counts and shares are approximate.", "A shell's centre is the mean energy of the middle 80% of its filled states, over all its element's atoms, and its marks are the means around their 10% and 90% points. Its count includes its share of the bonds, so a formally empty shell has one too.", "What a shell has below the lowest energy that is counted, as in the 2s bands of N, O and F, is left out, so its count can be short.", "Energies are from the Fermi level, and states are counted down to −12 eV, or −17 for Tl 6s. A shell may have gaps between its marks, so its centre is a mean and needn't be a level. Weight in a distant band can pull a mark far out, and the centre too.", "Densities of states are of both spins, and are converged to about 5%, except beside narrow peaks and in dips. Those at the Fermi level are averaged over about 0.1 eV, so beside a steep edge they take in its tail.", "The rest of the states lies in shells that aren't named, such as most elements' outer s, or in no orbital, as between the atoms. Most metals' empty p shells aren't projected on, so their neighbours' counts and shares take in part of that weight.", "These states are calculated without spin–orbit coupling, which would split Tl 6p.", "The remaining notes are on the crystal's structure and ground state.", "Without a U, r²SCAN can turn an insulating oxide or halide with moments into a metal.", "r²SCAN can give a metal moments that are too large, or that the real one lacks, and can choose the wrong order."], "structure": {"cell": {"a": 10.647, "b": 5.481, "c": 6.874, "beta": 110.98}, "sites": [["Tl", "2a", 0, 0, 0], ["Ru", "4i", 0.213, 0, 0.6971], ["O", "4i", 0.1619, 0, 0.4307], ["O", "4i", 0.3839, 0, 0.8069], ["O", "8j", 0.1489, 0.2456, 0.782]], "relaxed_in": "r²SCAN", "starting_structure": "a calculated one from the Alexandria database"}, "values": {"filled_shells": {"Tl 6s": {"electrons_per_atom": 1.8, "centre_eV": -3.8, "lower_mark_eV": -6.8, "upper_mark_eV": -2.4}, "Tl 6p": {"electrons_per_atom": 0.4, "centre_eV": -5.55, "lower_mark_eV": -7.8, "upper_mark_eV": -2.1}, "Ru 4d": {"electrons_per_atom": 5.1, "centre_eV": -7.32, "lower_mark_eV": -7.8, "upper_mark_eV": -5.7}, "O 2p": {"electrons_per_atom": 4.5, "centre_eV": -4.41, "lower_mark_eV": -7.5, "upper_mark_eV": -2.9}}, "states_at_the_fermi_level_per_eV_per_atom": 0.6, "mean_states_per_eV_per_atom_in_ranges_from_the_fermi_level": {"−1.5 to 0 eV": 0.061, "−0.3 to 0 eV": 0.3, "0 to 0.3 eV": 0.75, "0 to 1.5 eV": 0.42}, "shares_at_the_fermi_level_percent": {"O 2p": 58, "Ru 4d": 37, "Tl 6p": 3, "the rest": 3}, "states_at_the_fermi_level_per_eV_per_atom_of_its_element": {"Tl 6s": 0.02, "Tl 6p": 0.17, "Ru 4d": 1.21, "O 2p": 0.47}}, "ground_state": {"method": "r²SCAN", "program": "our DFT code", "energy_above_hull_meV_per_atom": 92, "magnetic_order": "ferromagnetic"}, "notes_on_the_results": {"notes": ["Within 1.5 eV of the Fermi level the density of states, per eV and atom and averaged over about 0.1 eV, is highest (0.97) at +0.45 eV. It stays above half of that from −0.08 to +0.78 eV. Unaveraged, it is under 0.002, as in a gap or a very light band, from about −2.07 to −0.32 eV.", "The remaining notes are on the crystal's structure and ground state.", "The ground state's Fermi level lies about 0.3 eV above a gap of about 1.8 eV, with 1 electron between them for every 11 atoms."]}, "run_times": {"this_property": ["Our DFT code, r²SCAN single point with density of states (11 atoms, 384 k-points, 1,960-point k-mesh for the density of states, spin-polarised): 1.9 min on 16 vCPUs (Intel Xeon)."]}}